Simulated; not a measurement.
{"formula": "Ta4N5", "space_group": "I4/m", "property": "vacancy", "of": {"defect": "Ta vacancy", "charge": 0}, "method": {"name": "r²SCAN supercell, relaxed in a fixed cell", "program": "dft", "known_error": "In 25 pure metals the vacancy's energy was 0.3 eV from the measured one on average and up to 1.1 eV off; no alloy or metallic compound was checked, and of magnetic compounds only two oxides, whose O vacancies were 0.3 and 0.9 eV too high."}, "notes": ["It is in a supercell of 72 atoms that repeats every 9.7 Å.", "In the compound the chemical potential of Ta is at most its element's, and wherever it is lower, the vacancy costs less by as much.", "The values leave out spin–orbit coupling."], "structure": {"cell": {"a": 6.862, "c": 4.267}, "sites": [["Ta", "8h", 0.1055, 0.2832, 0], ["N", "2a", 0, 0, 0], ["N", "8h", 0.1915, 0.5916, 0]], "relaxed_in": "r²SCAN", "starting_structure": "a calculated one from the Materials Project"}, "values": {"formation_energy_with_its_atom_put_in_its_element_eV": 2.0, "the_same_with_no_atom_moved_eV": 3.69, "element_as": "bcc Ta (space group Im-3m)", "change_of_net_moment_muB": 0.0}, "ground_state": {"method": "r²SCAN", "program": "dft", "energy_above_hull_meV_per_atom": 52, "magnetic_order": "none"}, "notes_on_the_results": {"notes": ["Relaxing moves the nearest atoms: 6 N by between 0.02 Å inwards and 0.18 Å outwards.", "A learned potential (PET-OMat) gave DFT its first guess, and found no other low minimum by pushing the atoms around this vacancy."]}, "run_times": {"this_property": ["The learned potential PET-OMat, relaxations of a supercell with a vacancy (71 atoms, 1 defect position): 22 s on 16 vCPUs (Intel Xeon).", "r²SCAN relaxation in a fixed cell, 2 runs (3×3×3 k-mesh): 65 s (72 atoms, 7 steps) and 82 s (71 atoms, 8 steps) on 16 vCPUs (AMD EPYC).", "r²SCAN single point, 5 runs: from 30 s (9 atoms, 1,600 k-points) to 3.3 min (71 atoms, 200 k-points) on 16 vCPUs (AMD EPYC), summing to 7.0 min.", "r²SCAN single point (9 atoms, 216 k-points): 17 s on 4 vCPUs (AMD EPYC).", "Together these used 2.6 vCPU-hours.", "Its runs, timed or not, include those on the perfect crystal, but not any shared ones behind its element's energy."]}}